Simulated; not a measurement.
{"series": "Sharp joins with Si-terminated CoSi2(001)", "what_changes": "the other conductor, and with it the match of the lattices", "about": "These values are gathered from the members' own records, and the series may have further members that aren't given here. A pair of members is compared in the methods that have both. The methods disagree on it if two put it in opposite orders, each by more than any stated margin, and it's otherwise too close to tell if one is within that margin. Signs are counted likewise. A percentage is null where the mean size is within the margin. Agreement between methods doesn't show that they're right.", "quantities": [{"quantity": "the specific resistance at 300 K, in fΩ m²", "methods_and_checks": ["Landauer transmission at zero bias between perfect leads, by plane-wave DFT, with every method on one structure. The value is 1/G − (1/G₁ + 1/G₂)/2, where G₁ and G₂ are the ballistic conductances of the two leads alone. This method missed its lab check. On sharp joins of 27 pairs of elemental metals, the main method differed from the resistances measured in cold, mostly sputtered multilayers by a factor of 1.8 on average, with 16 too high, and several off by over threefold. A magnet counted by a quarter of the sum of its two spins' resistances. Without the 4 pairs that mix most in those samples the mean factor was 1.6. Where two pairs' measurements differ by over 75%, it ordered them rightly 83% of the time. Through a layer of h-BN it was many orders of magnitude under the one measurement, whose transferred sheet may not have been in clean contact. We found no usable measurement for a conducting liner, a residue or a compound's join."], "members": [{"member": "Cu(001)", "note": "9:4 cells of Cu:CoSi2, with their closest rows 0° apart and strains of up to 0.5%.", "r²SCAN": 1.64, "PBEsol": 1.53, "LAK": 1.72}, {"member": "Mo(001)", "note": "13:9 cells of Mo:CoSi2, with their closest rows 34° apart and strains of up to 0.4%. Other forms, in r²SCAN: 2.65 (0.01 J/m² higher).", "r²SCAN": 3.41, "PBEsol": 3.17, "LAK": 3.65}], "agreement": {"margin": 0.02, "all methods": {"on_each_member's_sign": {"agree": 2, "disagree": 0}, "on_each_pair's_order": {"agree": 1, "disagree": 0}}, "PBEsol against r²SCAN": {"on_each_member's_sign": {"agree": 2, "disagree": 0}, "on_each_pair's_order": {"agree": 1, "disagree": 0}, "mean_difference": -0.175, "mean_absolute_difference_as_percent_of_the_mean_size": 6.9, "mean_absolute_difference_in_changes_between_members_as_percent_of_their_mean_size": 7.3}, "LAK against r²SCAN": {"on_each_member's_sign": {"agree": 2, "disagree": 0}, "on_each_pair's_order": {"agree": 1, "disagree": 0}, "mean_difference": 0.16, "mean_absolute_difference_as_percent_of_the_mean_size": 6.3, "mean_absolute_difference_in_changes_between_members_as_percent_of_their_mean_size": 9.0}}}, {"quantity": "the work of adhesion (the least, where several interfaces were parted), in J/m²", "methods_and_checks": ["Plane-wave DFT, at 0 K, with the other methods as single points. Works of adhesion missed our lab check, on 12 similar pairs, nearly all with Cu. Clean cells at 0 K differed from the measurements, most of which were made hot, by 99% of their size on average (10 too high)."], "members": [{"member": "Cu(001)", "note": "9:4 cells of Cu:CoSi2, with their closest rows 0° apart and strains of up to 0.5%.", "r²SCAN": 2.46, "PBEsol": 2.75, "RPBE": 1.73}, {"member": "Mo(001)", "note": "13:9 cells of Mo:CoSi2, with their closest rows 34° apart and strains of up to 0.4%.", "r²SCAN": 4.39, "PBEsol": 4.64, "RPBE": 3.78}], "agreement": {"margin": 0.05, "all methods": {"on_each_member's_sign": {"agree": 2, "disagree": 0}, "on_each_pair's_order": {"agree": 1, "disagree": 0}}, "PBEsol against r²SCAN": {"on_each_member's_sign": {"agree": 2, "disagree": 0}, "on_each_pair's_order": {"agree": 1, "disagree": 0}, "mean_difference": 0.27, "mean_absolute_difference_as_percent_of_the_mean_size": 7.9, "mean_absolute_difference_in_changes_between_members_as_percent_of_their_mean_size": 2.1}, "RPBE against r²SCAN": {"on_each_member's_sign": {"agree": 2, "disagree": 0}, "on_each_pair's_order": {"agree": 1, "disagree": 0}, "mean_difference": -0.67, "mean_absolute_difference_as_percent_of_the_mean_size": 19.6, "mean_absolute_difference_in_changes_between_members_as_percent_of_their_mean_size": 6.2}}}]}